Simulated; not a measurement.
{"formula": "Ce3ScHf2P6", "space_group": "C2/m", "property": "orbital make-up of the electronic states", "method": {"name": "r²SCAN, with Löwdin's projections of the states", "program": "our DFT code", "known_error": "In our tests on 61 crystals, our DFT code and VASP agreed within 0.05 eV on a centre and 1 point on a share nine times in ten, but another choice of orbitals often changes a share by 10 to 60% of itself, and typically moves a centre by 0.1 eV, or by 0.3 for an early metal's d and 0.7 for a metal's p."}, "notes": ["Our DFT code projects the states on free atoms' orbitals, made orthogonal by Löwdin's method, and our own script averages over energy, so counts and shares are approximate.", "A shell's centre is the mean energy of the middle 80% of its filled states, over all its element's atoms, and its marks are the means around their 10% and 90% points. Its count includes its share of the bonds, so a formally empty shell has one too.", "Energies are from the Fermi level, and states are counted down to −12 eV, or −17 for Ce 5d, Sc 3d, Hf 5d and P 3p. A shell may have gaps between its marks, so its centre is a mean and needn't be a level. Weight in a distant band can pull a mark far out, and the centre too.", "Densities of states are of both spins, and are converged to about 5%, except beside narrow peaks and in dips. Those at the Fermi level are averaged over about 0.1 eV, so beside a steep edge they take in its tail.", "The rest of the states lies in shells that aren't named, such as most elements' outer s, or in no orbital, as between the atoms. Most metals' empty p shells aren't projected on, so their neighbours' counts and shares take in part of that weight.", "The d shells of Ce and Sc are wide enough to take in part of the neighbours' states, so their weight in the filled states and at the Fermi level can be too high.", "These states are calculated without spin–orbit coupling, which would split Ce 4f and Hf 5d.", "The remaining notes are on the crystal's structure and ground state.", "r²SCAN leaves the 4f electron of trivalent Ce at the Fermi level, which can make an insulator a metal. A partly filled 4f shell has several states in r²SCAN, and a calculation can end in one that is up to 0.1 eV per atom above the lowest.", "r²SCAN can give a metal moments that are too large, or that the real one lacks, and can choose the wrong order."], "caution": "The crystal's structure or ground state is in some doubt; see the notes after the results.", "structure": {"cell": {"a": 6.78, "b": 11.744, "c": 6.878, "beta": 109.19}, "sites": [["Ce", "2a", 0, 0, 0], ["Ce", "4g", 0, 0.3347, 0], ["Sc", "2d", 0, 0.5, 0.5], ["Hf", "4h", 0, 0.1669, 0.5], ["P", "4i", 0.2371, 0, 0.7205], ["P", "8j", 0.2423, 0.3318, 0.7221]], "relaxed_in": "r²SCAN", "starting_structure": "a calculated one from the Alexandria database"}, "values": {"filled_shells": {"Ce 5d": {"electrons_per_atom": 2.2, "centre_eV": null, "lower_mark_eV": null, "upper_mark_eV": -1.0}, "Ce 4f": {"electrons_per_atom": 1.2, "centre_eV": -0.44, "lower_mark_eV": -2.5, "upper_mark_eV": -0.1}, "Sc 3d": {"electrons_per_atom": 1.8, "centre_eV": -2.77, "lower_mark_eV": null, "upper_mark_eV": -0.9}, "Hf 5d": {"electrons_per_atom": 2.8, "centre_eV": null, "lower_mark_eV": null, "upper_mark_eV": -1.1}, "P 3p": {"electrons_per_atom": 3.8, "centre_eV": -3.14, "lower_mark_eV": -4.7, "upper_mark_eV": -1.9}}, "states_at_the_fermi_level_per_eV_per_atom": 0.7, "mean_states_per_eV_per_atom_in_ranges_from_the_fermi_level": {"−1.5 to 0 eV": 0.31, "−0.3 to 0 eV": 0.85, "0 to 0.3 eV": 0.57, "0 to 1.5 eV": 1.6}, "shares_at_the_fermi_level_percent": {"Ce 4f": 66, "Hf 5d": 12, "Ce 5d": 11, "P 3p": 5, "Sc 3d": 4, "the rest": 2}, "states_at_the_fermi_level_per_eV_per_atom_of_its_element": {"Ce 5d": 0.31, "Ce 4f": 1.83, "Sc 3d": 0.33, "Hf 5d": 0.49, "P 3p": 0.071}}, "ground_state": {"method": "r²SCAN", "program": "our DFT code", "energy_above_hull_meV_per_atom": 18, "magnetic_order": "antiferromagnetic", "kind_of_order_is_decided_in_this_method": false}, "notes_on_the_results": {"notes": ["Part of Ce 5d lies far down, among the s bands, which pull its lower mark down to −9.5 eV, and can pull its centre too, which comes out at −3.48 eV, so neither is given as a value.", "Part of Hf 5d lies far down, among the s bands, which pull its lower mark down to −8.9 eV, and can pull its centre too, which comes out at −3.53 eV, so neither is given as a value.", "Part of Sc 3d lies far down, among the s bands, which pull its lower mark down to −7.5 eV, so that isn't given as a value.", "Within 1.5 eV of the Fermi level the density of states, per eV and atom and averaged over about 0.1 eV, is highest (3.75) at +1.35 eV. Within 1.5 eV of the Fermi level it is lowest (0.11) at −1.05 eV.", "The remaining notes are on the crystal's structure and ground state.", "The magnetic order is undecided, since the lowest states are too close to rank with confidence."]}, "run_times": {"this_property": ["Our DFT code, r²SCAN single point with density of states (24 atoms, 96 k-points, 640-point k-mesh for the density of states, spin-polarised): 10 min on 16 vCPUs (AMD EPYC)."]}}